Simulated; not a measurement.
{"formula": "Hf3Co4Si4", "space_group": "Immm", "property": "plasma frequency and Fermi velocity", "method": {"name": "r²SCAN", "program": "The DFT code and BoltzTraP2 26.3.1", "known_error": "In our tests on 28 metals, its plasma frequencies missed the measured ones by 13% in the median and were mostly too high, most of all in the magnets Fe and FeSn, at 1.7 and 2.6 times the measured."}, "notes": ["BoltzTraP2 interpolated the bands from 1737 irreducible k-points. The sums over the Fermi surface are at 300 K, without spin–orbit coupling. The plasma frequency is Drude's, unscreened. All electrons are taken to have one mean free path λ, which isn't calculated. Correlations that make electrons heavier are left out.", "These are the figures of the magnetic order that is given, and can change much with that order.", "The remaining notes are on the crystal's structure and ground state.", "r²SCAN puts the magnetic metals Cr, Fe and Co too low in energy beside many of their compounds, so one that has been made can seem unstable, most of all where that element is among its competing phases.", "r²SCAN can give a metal moments that are too large, or that the real one lacks, and can choose the wrong order."], "structure": {"cell": {"a": 3.767, "b": 6.388, "c": 12.539}, "sites": [["Hf", "2a", 0, 0, 0], ["Hf", "4j", 0.5, 0, 0.3721], ["Co", "8l", 0, 0.3019, 0.3241], ["Si", "4h", 0, 0.1955, 0.5], ["Si", "4i", 0, 0, 0.2167]], "relaxed_in": "r²SCAN", "starting_structure": "a calculated one from the Alexandria database"}, "values": {"plasma_frequency_eV": 2.43, "rms_fermi_velocity_1e5_m_per_s": 2.7, "resistivity_times_mean_free_path_1e-16_ohm_m2": 24.4, "lowest_plasma_frequency_eV": 1.67, "highest_plasma_frequency_eV": 3.13, "resistivity_times_mean_free_path_along_best_axis_1e-16_ohm_m2": 15.5, "resistivity_times_mean_free_path_along_worst_axis_1e-16_ohm_m2": 46.2, "spin_polarisation_of_current_percent": 15}, "ground_state": {"method": "r²SCAN", "program": "dft", "energy_above_hull_meV_per_atom": 14, "magnetic_order": "ferromagnetic"}, "notes_on_the_results": {"notes": ["The plasma frequency is 3.13 eV along a, 2.27 along b and 1.67 along c, with a root mean square of 2.43.", "The resistivity times λ is 15.5 × 10⁻¹⁶ Ω m² along a, 27.3 along b and 46.2 along c, with a harmonic mean of 24.4.", "The mean plasma frequency is 1.84 eV for the majority spin and 1.59 eV for the minority spin, which add in squares. In these sums the two spins have 0.21 and 0.22 states per eV and atom, with root-mean-square velocities of 2.94 and 2.46 × 10⁵ m/s. With one relaxation time, the current's spin polarisation is 15%, in favour of the majority spin."]}, "run_times": {"this_property": ["r²SCAN single point with band energies, 9 runs (11 atoms, 768 k-points, spin-polarised): from 33 s (bands at 93 k-points) to 52 s (bands at 320 k-points) on 16 vCPUs, summing to 6.7 min.", "BoltzTraP2, band interpolation and Boltzmann transport, 4 runs (11 atoms): from 5 s (15 bands, 249 irreducible k-points) to 18 s (15 bands, 1,737 irreducible k-points) on 4 vCPUs (AMD EPYC), summing to 36 s.", "Together these used 1.8 vCPU-hours."]}}